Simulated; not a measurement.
{"formula": "Y2Ni3IrAs4", "space_group": "P-4m2", "property": "Bader charges", "method": {"name": "r²SCAN, with Bader's analysis of the density", "program": "our DFT code", "known_error": "In our tests on over 100 crystals, our DFT code's and VASP's mean charges of an element differed by 0.01 e in the median, and by about 0.3 e at most, in perchlorates, where our DFT code's match a calculation with all the electrons."}, "notes": ["Sites are numbered by element in the order of the structure's list, and are given only where an element's atoms differ by 0.05 e or more.", "A Bader charge is not an oxidation state: in a salt it's usually smaller, and in an alloy it also counts how the atoms share the space.", "Our own script averages the atoms' charges, and gives any maximum of the density on a bond between two like atoms of a non-metal or metalloid to those atoms.", "Electrons between the atoms, as in an electride, count as an atom's unless the density has a maximum there.", "The values leave out spin–orbit coupling."], "caution": "The crystal's structure or ground state is in some doubt; see the notes after the results.", "structure": {"cell": {"a": 4.169, "c": 9.425}, "sites": [["Y", "2g", 0, 0.5, 0.2538], ["Ni", "1a", 0, 0, 0], ["Ni", "2g", 0, 0.5, 0.6171], ["Ir", "1b", 0.5, 0.5, 0], ["As", "1c", 0.5, 0.5, 0.5], ["As", "1d", 0, 0, 0.5], ["As", "2g", 0, 0.5, 0.8609]], "relaxed_in": "r²SCAN", "starting_structure": "a calculated one from the Alexandria database"}, "values": {"mean_charges_e": {"Y": 1.77, "Ni": -0.18, "Ir": -0.9, "As": -0.53}, "charges_of_unlike_sites_e": {"Ni1": -0.02, "Ni2": -0.25}, "mean_basin_volumes_Å3": {"Y": 15.0, "Ni": 13.1, "Ir": 20.8, "As": 18.4}}, "ground_state": {"method": "r²SCAN", "program": "our DFT code", "energy_above_hull_meV_per_atom": 98, "magnetic_order": "antiferromagnetic", "kind_of_order_is_decided_in_this_method": false}, "notes_on_the_results": {"notes": ["The remaining notes are on the crystal's structure and ground state.", "The magnetic order is undecided, since the lowest states are too close to rank with confidence. DFT often gives a metal weak moments that the real one lacks, so this one's may not be real."]}, "run_times": {"this_property": ["Our DFT code, r²SCAN single point with Bader charges (20 atoms, 288 k-points, spin-polarised): 75 s on 16 vCPUs (AMD EPYC)."]}}